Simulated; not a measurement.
{"formula": "LiTaO3", "space_group": "R3c", "property": "a dopant's or impurity's charge states, levels and formation energy", "of": {"defect": "B on O's site"}, "series": ["Guests on O's site in LiTaO3 (R3c)", "B on O's site in different crystals"], "results": {"r²SCAN": {"method": {"name": "r²SCAN supercell at one k-point, searched from several starting structures in PBEsol, corrected for its size, and set against HSE06's band edges, with the energies of the states that are stable or nearly so from a larger supercell of 190 atoms", "program": "VASP 6.6.1 for the supercells and the alignment of the band edges, and our DFT code for the host's permittivities, gap in HSE06 and competing phases, with our own scripts for the search, the relaxations and the size correction", "known_error": "As it's run here, against 16 measured levels of s and p elements on a site (12 in Si or Ge), this method was 0.09 eV off on average, or 7% of the gap (34% at worst), where guessing mid-gap is 31% off. That passed our mark. It gave no value for 2 more. The tests of the method as it's run here weren't blind: the calculation, and our rules for which values count, were refined after results on those cases had been seen, though nothing was fitted to them. Formation energies were checked only for 8 interstitial 3d metals in Si, and were 0.43 eV (16%) from measured ones on average, and mostly too low.", "formation_energies": "They are VASP's, all lowered by 0.30 eV, which is our DFT code's difference from it on single points at a charge of +5, each with its own elements. That is because VASP's PAW files here are lighter. At a charge of −3 the shifted energy still lies about 0.28 eV below our DFT code's. The codes' difference can change with the guest's valence and bonds, so at another charge most of that shift may not apply."}, "values": {"host_band_gap_in_HSE06_eV": 5.44, "stable_charges": [5, 3, 2], "further_charges_may_be_stable": true, "transition_levels": [{"charges": "+5/+3", "above_valence_band_eV": 3.7, "below_conduction_band_eV": 1.74}, {"charges": "+3/+2", "above_valence_band_eV": null, "below_conduction_band_eV": null}], "formation_energy_with_fermi_level_at_valence_band_top_eV": {"+5": -15.82, "+4": -11.72, "+3": -8.43, "+2": null}, "formation_energy_with_fermi_level_in_mid_gap_eV": -2.22, "growth_for_these_energies": {"favours_the_defect": "most", "chemical_potentials_from_elements_at_0_K_eV": {"B": -0.67, "O": -4.06}, "in_equilibrium_with": ["solid TaB from the Materials Project", "solid LiBO₂ from the Materials Project", "solid Li₃TaO₄ from the Materials Project"]}, "unpaired_electrons": {"+5": 0, "+3": 0, "+2": 1}, "capture_of_a_carrier": {"charge_before": 3, "captures": "hole", "zero_phonon_line_eV": 3.29, "relaxation_energy_eV": 2.04, "mean_phonon_energy_meV": null, "huang_rhys_factor": null, "classical_barrier_to_nonradiative_capture_eV": null, "emission_peak_if_radiative_eV": 1.25, "emission_width_at_300_K_eV": null}}, "bader_charges": {"method": "Bader's partition of r²SCAN's density in our DFT code, on VASP's structures and spins, in units of e. They are usually much smaller than formal charges.", "by_the_cell's_charge": {"+5": {"guest": 2.42, "atom_that_it_replaces": -1.32, "nearest_neighbours": [{"element": "O", "count": 3, "mean_charge": -1.52, "in_the_perfect_crystal": -1.32}]}, "+3": {"guest": 1.24, "atom_that_it_replaces": -1.32, "nearest_neighbours": [{"element": "O", "count": 2, "mean_charge": -1.54, "in_the_perfect_crystal": -1.32}]}, "−3": {"guest": -1.6, "atom_that_it_replaces": -1.32, "nearest_neighbours": [{"element": "Li", "count": 2, "mean_charge": 0.89, "in_the_perfect_crystal": 0.91}, {"element": "Ta", "count": 2, "mean_charge": 2.51, "in_the_perfect_crystal": 3.05}]}}}, "second_code": {"method": "Our DFT code repeated the stable states in r²SCAN as single points on VASP's structures and spins, with its own PAW files and its own energies of the elements. It then searched each for a lower electronic state, with the spin free and the atoms held. The structures, the band edges, any change in a larger supercell and any hydrogen-like estimate are taken from the first calculation, so those aren't checked. For a localised carrier only the closed shell at its structure was repeated, since its energy is taken from that.", "levels_above_valence_band": {"(+5/+3)": {"VASP_eV": 3.7, "dft_eV": 3.76, "difference_as_percent_of_the_gap": 1.2}}, "formation_energy_from_the_elements_in_mid_gap": {"dft_eV": 1.17, "difference_as_percent": -20.5}, "search_by_charge": {"+5": "It found no state more than 0.05 eV lower.", "+3": "It found no state more than 0.05 eV lower.", "−3": "It found no state more than 0.05 eV lower."}}}, "HSE06": {"method": {"name": "HSE06 supercell at one k-point, with the atoms relaxed from where r²SCAN left them after a search in PBEsol, and corrected for its size, with r²SCAN's changes of energy in a larger supercell of 190 atoms", "program": "Our DFT code, after the semilocal runs in VASP 6.6.1, with our own scripts for the search, the relaxations and the size correction", "known_error": "As it's run here, against 18 measured levels of s and p elements on a site (13 in Si or Ge), this method was 0.08 eV off on average, or 9% of the gap (36% at worst), and mostly too high, where guessing mid-gap is 32% off. That passed our mark. The tests of the method as it's run here weren't blind: the calculation, and our rules for which values count, were refined after results on those cases had been seen, though nothing was fitted to them."}, "values": {"host_band_gap_eV": 5.43, "stable_charges": [5, 3, -1, -3], "further_charges_may_be_stable": true, "transition_levels": [{"charges": "+5/+3", "above_valence_band_eV": 3.91, "below_conduction_band_eV": 1.52}, {"charges": "+3/-1", "above_valence_band_eV": 4.6, "below_conduction_band_eV": 0.83}, {"charges": "-1/-3", "above_valence_band_eV": 4.62, "below_conduction_band_eV": 0.81}]}}, "DD-RSH-CAM": {"method": {"name": "DD-RSH-CAM supercell at one k-point, with the atoms relaxed from where r²SCAN left them after a search in PBEsol, and corrected for its size, with r²SCAN's changes of energy in a larger supercell of 190 atoms", "program": "Our DFT code, after the semilocal runs in VASP 6.6.1, with our own scripts for the search, the relaxations and the size correction", "known_error": "As it's run here, against 16 measured levels of s and p elements on a site (13 in Si or Ge), this method was 0.10 eV off on average, or 10% of the gap (42% at worst), and mostly too high, where guessing mid-gap is 31% off. That passed our mark. It gave no value for 2 more. The tests of the method as it's run here weren't blind: the calculation, and our rules for which values count, were refined after results on those cases had been seen, though nothing was fitted to them."}, "values": {"host_band_gap_eV": 6.54, "stable_charges": [5, 3, -1, -3], "further_charges_may_be_stable": true, "transition_levels": [{"charges": "+5/+3", "above_valence_band_eV": 4.8, "below_conduction_band_eV": 1.74}, {"charges": "+3/-1", "above_valence_band_eV": 5.43, "below_conduction_band_eV": 1.11}, {"charges": "-1/-3", "above_valence_band_eV": 5.47, "below_conduction_band_eV": 1.07}]}}}, "formation_energy_from_the_elements_in_mid_gap": {"about": "The guest comes from its element at 0 K, and any atom that it replaces returns to its own, so no compound limits their chemical potentials. The Fermi level is in the middle of HSE06's gap, and each method has its own lowest charge there. The elements have r²SCAN's structures and magnetic orders in each method, but for weak moments and moves worth under 0.05 eV, and any change that r²SCAN found in a larger supercell is added in each. Unless it's noted otherwise, the r²SCAN and rev-vdW-DF2 values are VASP's, shifted by our DFT code's difference from it on single points in r²SCAN. The HSE06 value comes from the same code and supercells as its levels, with no dispersion forces. The rev-vdW-DF2 value comes from single points in VASP on r²SCAN's structures and spins, at each charge within 0.5 eV of the lowest in r²SCAN. HSE06's and rev-vdW-DF2's formation energies haven't been checked against measurements. The shift of VASP's values is 0.30 eV downwards.", "r²SCAN": {"program": "VASP, shifted towards our DFT code", "charge": 5, "energy_eV": 1.17}, "HSE06": {"program": "our DFT code", "charge": 5, "energy_eV": 0.44, "by_charge_with_fermi_level_at_valence_band_top_eV": {"+5": -13.13, "+3": -5.31, "−1": 13.1, "−3": 22.34}}, "rev-vdW-DF2": {"program": "VASP, shifted towards our DFT code", "charge": 5, "energy_eV": 1.47}, "agreement": {"on_the_sign": "they agree", "spread_eV": 1.03, "spread_as_percent_of_the_mean_size": 100}}, "explaining_quantities": {"about": "These are for the first supercell, and the charges that came out stable, except those whose energy is only an estimate. Each functional relaxes from the last one's structure, and stops once it's predicted to gain under 8 meV more (16 in r²SCAN, after its first step), so distances may be a few hundredths of an Å off its own minimum, or still the last one's. One k-point can split bonds that should be equal, by as much as 6% for a soft centre in a narrow gap, and so a splitting of that size doesn't show a real distortion. A guest's move off its site may be false too. Orbitals are Kohn–Sham ones at the supercell's one k-point, which misses the band edges, and count from that functional's own valence-band top with no correction for the cell's charge, so they aren't transition levels. The nearest atoms needn't all be bonded.", "host_band_edges_on_r²SCAN's_structure_with_the_mean_potentials_aligned": {"r²SCAN": {"valence_band_top_eV": 0.0, "conduction_band_bottom_eV": 4.33}, "HSE06": {"valence_band_top_eV": -0.72, "conduction_band_bottom_eV": 4.71}}, "host_static_permittivity_in_r²SCAN_principal_values": [34.2, 39.5, 39.5], "r²SCAN": {"moments_and_shares": "within VASP's atomic spheres", "nearest_atoms_of_the_replaced_atom_Å": {"Ta": [1.92, 2.06], "Li": [2.03, 2.27]}, "by_charge": {"+5": {"nearest_atoms_Å": {"O": [1.37, 1.37, 1.41], "Li": [2.49]}, "guest_off_its_site_Å": 1.55, "largest_move_of_a_host_atom_Å": 2.56, "the_cell's_moment_μB": 0, "highest_filled_orbital": {"eV": -0.01, "percent_on_the_guest": 0}, "lowest_empty_orbital": {"eV": 4.27, "percent_on_the_guest": 0}}, "+3": {"nearest_atoms_Å": {"O": [1.38, 1.38], "Ta": [2.37], "Li": [2.52]}, "guest_off_its_site_Å": 1.69, "largest_move_of_a_host_atom_Å": 1.25, "the_cell's_moment_μB": 0, "highest_filled_orbital": {"eV": 1.5, "percent_on_the_guest": 25}, "lowest_empty_orbital": {"eV": 4.15, "percent_on_the_guest": 1}}, "+2": {"is_settled": false, "nearest_atoms_Å": {"O": [1.39, 1.41], "Ta": [2.24, 2.51]}, "guest_off_its_site_Å": 1.66, "largest_move_of_a_host_atom_Å": 1.24, "percent_of_the_trapped_carrier_on_the_guest": 8}, "-3": {"is_settled": false, "nearest_atoms_Å": {"Ta": [2.08, 2.13], "Li": [2.17, 2.24], "O": [2.55]}, "guest_off_its_site_Å": 0.85, "largest_move_of_a_host_atom_Å": 0.47, "the_cell's_moment_μB": 0, "highest_filled_orbital": {"eV": 2.54, "percent_on_the_guest": 25}, "lowest_empty_orbital": {"eV": 4.25, "percent_on_the_guest": 0}}}}, "HSE06": {"moments_and_shares": "Hirshfeld's and Voronoi's, in our DFT code", "nearest_atoms_of_the_replaced_atom_Å": {"Ta": [1.91, 2.06], "Li": [2.05, 2.28]}, "by_charge": {"+5": {"nearest_atoms_Å": {"O": [1.36, 1.37, 1.39], "Li": [2.5]}, "guest_off_its_site_Å": 1.55, "largest_move_of_a_host_atom_Å": 2.52, "the_cell's_moment_μB": 0, "highest_filled_orbital": {"eV": -0.01, "percent_on_the_guest": 0}, "lowest_empty_orbital": {"eV": 5.44, "percent_on_the_guest": 0}}, "+3": {"nearest_atoms_Å": {"O": [1.37, 1.38], "Ta": [2.36], "Li": [2.53]}, "guest_off_its_site_Å": 1.67, "largest_move_of_a_host_atom_Å": 1.25, "the_cell's_moment_μB": 0, "highest_filled_orbital": {"eV": 1.78, "percent_on_the_guest": 37}, "lowest_empty_orbital": {"eV": 5.29, "percent_on_the_guest": 3}}, "-1": {"nearest_atoms_Å": {"O": [1.44], "Ta": [2.06, 2.33], "Li": [2.19]}, "guest_off_its_site_Å": 1.52, "largest_move_of_a_host_atom_Å": 0.62, "the_cell's_moment_μB": 0, "highest_filled_orbital": {"eV": 3.62, "percent_on_the_guest": 30}, "lowest_empty_orbital": {"eV": 5.5, "percent_on_the_guest": 1}}, "-3": {"nearest_atoms_Å": {"Ta": [2.08, 2.13], "Li": [2.15, 2.23], "O": [2.54]}, "guest_off_its_site_Å": 0.86, "largest_move_of_a_host_atom_Å": 0.45, "the_cell's_moment_μB": 0, "highest_filled_orbital": {"eV": 2.96, "percent_on_the_guest": 35}, "lowest_empty_orbital": {"eV": 5.41, "percent_on_the_guest": 4}}}}, "DD-RSH-CAM": {"moments_and_shares": "Hirshfeld's and Voronoi's, in our DFT code", "nearest_atoms_of_the_replaced_atom_Å": {"Ta": [1.91, 2.06], "Li": [2.06, 2.28]}, "by_charge": {"+5": {"nearest_atoms_Å": {"O": [1.35, 1.35, 1.38], "Li": [2.49]}, "guest_off_its_site_Å": 1.55, "largest_move_of_a_host_atom_Å": 2.48, "the_cell's_moment_μB": 0, "highest_filled_orbital": {"eV": 0.0, "percent_on_the_guest": 0}, "lowest_empty_orbital": {"eV": 6.57, "percent_on_the_guest": 0}}, "+3": {"nearest_atoms_Å": {"O": [1.35, 1.36], "Ta": [2.37], "Li": [2.52]}, "guest_off_its_site_Å": 1.67, "largest_move_of_a_host_atom_Å": 1.24, "the_cell's_moment_μB": 0, "highest_filled_orbital": {"eV": 2.17, "percent_on_the_guest": 39}, "lowest_empty_orbital": {"eV": 6.42, "percent_on_the_guest": 3}}, "-1": {"nearest_atoms_Å": {"O": [1.41], "Ta": [2.07, 2.32], "Li": [2.23]}, "guest_off_its_site_Å": 1.55, "largest_move_of_a_host_atom_Å": 0.63, "the_cell's_moment_μB": 0, "highest_filled_orbital": {"eV": 4.07, "percent_on_the_guest": 29}, "lowest_empty_orbital": {"eV": 6.63, "percent_on_the_guest": 0}}, "-3": {"nearest_atoms_Å": {"Ta": [2.07, 2.11], "Li": [2.16, 2.25], "O": [2.58]}, "guest_off_its_site_Å": 0.81, "largest_move_of_a_host_atom_Å": 0.45, "the_cell's_moment_μB": 0, "highest_filled_orbital": {"eV": 3.4, "percent_on_the_guest": 36}, "lowest_empty_orbital": {"eV": 6.59, "percent_on_the_guest": 2}}}}}, "structure": {"host": {"relaxed_in": "r²SCAN", "relaxed_by": "our DFT code", "cell": {"a": 5.137, "c": 13.801}, "sites": [["Li", "6a", 0, 0, 0], ["Ta", "6a", 0, 0, 0.2171], ["O", "18b", 0.0471, 0.3436, 0.286]], "starting_structure": "a measured one from the Crystallography Open Database"}, "defect_in_r²SCAN": {"supercell_vectors_Å": [[5.137, -8.898, 0.0], [-5.137, -8.898, 0.0], [-5.137, -2.966, -9.201]], "the_16_nearest_atoms_from_the_guest_by_charge_Å": {"+5": [["O", -0.35, 1.13, -0.69], ["O", 0.63, -0.09, 1.21], ["O", -0.15, -1.21, -0.7], ["Li", 1.56, 1.2, -1.53], ["Li", -1.23, -0.27, 2.19], ["Ta", 1.67, -1.98, 0.21], ["O", 2.4, -0.51, -0.93], ["Ta", -1.29, -0.35, -2.3], ["O", -2.05, 1.39, 1.36], ["O", -2.75, -0.5, -1.04], ["Ta", -1.44, 2.74, 0.14], ["O", -2.04, -1.95, 1.34], ["O", 0.45, -0.06, -3.19], ["Ta", 1.54, 1.05, 2.74], ["O", 0.47, -3.04, 1.27], ["Li", -1.14, -3.31, -0.27]], "+3": [["O", 0.77, 0.96, 0.62], ["O", 0.21, -0.48, -1.28], ["Ta", -0.76, -2.23, -0.24], ["Li", -0.84, 1.09, -2.1], ["Li", 1.89, -0.65, 1.57], ["Ta", -0.78, 1.01, 2.19], ["O", 0.87, -2.25, 0.79], ["O", -1.7, 2.16, 0.83], ["O", 0.25, 2.63, -1.55], ["O", 0.21, -0.37, 3.06], ["O", 2.49, 1.05, -1.57], ["Ta", 1.86, 2.57, -0.31], ["O", -2.32, -1.74, -1.36], ["Ta", 1.96, -0.48, -2.57], ["O", -2.73, 1.05, -1.57], ["O", 2.76, -1.83, -1.48]], "+2, not settled": [["O", 0.8, 0.96, 0.61], ["O", 0.22, -0.44, -1.33], ["Ta", -0.71, -2.11, -0.21], ["Ta", -0.77, 1.01, 2.16], ["Li", -0.82, 1.09, -2.11], ["Li", 1.89, -0.68, 1.53], ["O", 0.98, -2.33, 0.75], ["O", -1.68, 2.21, 0.82], ["O", 0.23, -0.38, 3.03], ["O", 0.27, 2.64, -1.56], ["O", 2.51, 1.05, -1.57], ["Ta", 1.87, 2.56, -0.32], ["O", -2.3, -1.77, -1.44], ["Ta", 1.97, -0.48, -2.58], ["O", -2.7, 1.04, -1.58], ["O", 2.79, -1.83, -1.49]], "-3, not settled": [["Ta", 1.01, -1.76, -0.46], ["Ta", 0.99, 0.99, 1.61], ["Li", -1.64, -0.43, 1.35], ["Li", 1.31, 1.0, -1.51], ["O", -0.71, 1.38, -2.02], ["Ta", -1.22, 2.32, -0.36], ["Ta", -1.25, -0.47, -2.47], ["O", 0.28, 2.69, 0.76], ["O", -0.35, -2.08, -1.95], ["O", 2.13, -0.71, -1.82], ["O", -2.53, 1.29, 0.61], ["O", -0.55, 0.83, 2.86], ["O", 2.74, 1.22, 0.54], ["O", 0.09, -3.23, 0.57], ["O", -2.41, -2.13, 0.64], ["O", -2.96, -0.6, -1.64]]}}}, "notes": {"on all the methods": ["Charges from +5 to −3 were calculated, in a supercell of 80 atoms whose images lie 10.3 Å apart. There, at one mean-value k-point, away from Γ, VASP relaxed 187 defect structures with PBEsol, and then, with r²SCAN, the best at each charge that the defect held. A relaxation stops, often at its first step in the second functional, once it is predicted to gain under 4 meV more in the first or 8 meV in the second (16 after its first step), and that gain is counted. One that runs out of steps may have up to 50 meV left. The size correction (after Kumagai and Oba) uses a static permittivity of 34 to 39 by axis. Of the structures in PBEsol, 88 began from random distortions, at charges of +5, +4, +3, +1, 0, −1, −2 and −3, and three of these came to no usable end. Where PBEsol left other forms near the best there, the lowest few were relaxed in r²SCAN too. Last, 18 in PBEsol began from the best structure of a nearby charge. That stage found no clearly lower state that is counted. Since the first supercell's size can decide between close structures, two more of them, at a charge of +5, were relaxed in r²SCAN in a larger one too. No clearly lower state came of that.", "At a charge of +5 the correction for the cell's size is 0.9 eV. It takes the charge as a point, and hasn't been tested here at so high a charge, so what rests on that state is less sure than usual.", "Only the nearest neighbours are listed, so longer bonds may be left out.", "Every value leaves out spin–orbit coupling, which in r²SCAN narrows the host's gap by 0.12 eV (3%).", "The host was relaxed with its symmetry kept. On a coarser k-mesh that both codes took, VASP's gap with the supercell's PAW files differs from our DFT code's in HSE06 by −0.098 eV (−1.8%), and in DD-RSH-CAM by −0.198 eV (−3.0%). The conduction-band bottom is set by our DFT code's gap, so depths below it from VASP's cells would change by as much against VASP's own.", "DD-RSH-CAM's share of exact exchange comes from the electronic permittivity in r²SCAN, and wasn't made self-consistent. Fitted to the screening in the random-phase approximation on r²SCAN's bands, its inverse range is 1.42 Å⁻¹.", "The search can still miss a lower structure. In 91 settled defects of a random sample, twelve further random starting structures at each charge that they held lowered the least energy at some Fermi level by over 0.1 eV in 11, in r²SCAN's first supercell. The median of those falls was 0.4 eV (17% of the gap), and the largest 1.9 eV. Counting unstable charges too, 27 of 424 states fell by over 0.1 eV. This record's values include no such further random structures.", "To scale any error here, 0.1 eV is 1.8% of this crystal's gap in HSE06. The tests and other runs of ours that the methods' notes cite mostly used earlier builds of the programs."], "on r²SCAN": ["Aligned by the mean electrostatic potential, HSE06's valence-band top lies 0.72 eV below r²SCAN's, and its conduction-band bottom 0.38 eV above r²SCAN's, whose gap is 4.33 eV with the supercell's settings. Unless it is said below, a deep level stays put while those edges move, so its depth changes by that edge's shift.", "With r²SCAN, VASP also relaxed the states that are stable or nearly so in a larger supercell, of 190 atoms whose images lie 13.7 Å apart, and corrected them likewise. That changed their energies by +0.22 eV at +5, +0.05 eV at +4, +0.06 eV at +3, −0.07 eV at +2, −0.08 eV at +2 with the electron trapped, +0.02 eV at +1, −0.10 eV at 0, −0.10 eV at −1, −0.02 eV at −2 and −0.05 eV at −3. The results include those changes, while the structures and the relaxation that follows a capture are the first cell's. Any other charge takes the change of the nearest one that was repeated without a trapped carrier. Counting from the valence-band top, the first cell alone gave (+5/+3) at 3.78 eV; (+3/−3) at 4.52 eV. Not all of that is settled. A still larger cell might move (+3/+2) and the formation energy by up to as much again, either way.", "The level (+5/+3) takes more than one electron at once (negative U), and there the charge +4 lies 0.40 eV higher.", "At a charge of −3, it has 2 Ta at 2.08 to 2.13 Å and 2 Li at 2.17 to 2.24 Å, where O had 2 Ta at 1.91 to 2.07 Å and 2 Li at 2.04 to 2.28 Å, and lies 0.8 Å off the site. At a charge of +3, it has 2 O at 1.38 Å, where O had 2 Ta at 1.91 to 2.07 Å and 2 Li at 2.04 to 2.28 Å (of which 2 Li are now 2.52 to 3.94 Å away and 2 Ta are now 2.37 to 2.54 Å away), and lies 1.7 Å off the site, and one Li atom has moved 1.3 Å away from the defect's site. At a charge of +5, it has 3 O at 1.37 to 1.41 Å, where O had 2 Ta at 1.91 to 2.07 Å and 2 Li at 2.04 to 2.28 Å (of which 2 Li are now 2.49 to 2.53 Å away and 2 Ta are now 2.59 to 3.31 Å away), and lies 1.5 Å off the site, and one O atom has moved 2.6 Å towards the defect's site. At a charge of +2 the defect has the localised electron. 46% of its orbital is on one Ta, with 8% on one B nearby. The Ta's 5 bonds to O, of 1.86 to 2.26 Å, change by between −0.05 and +0.08 Å.", "At a charge of −1 it or the atoms near it can rearrange, but the best such structure that was found misses being stable by 0.03 eV where it comes nearest: it has 1 O at 1.43 Å, 1 Ta at 2.06 Å and 1 Li at 2.19 Å, where O had 2 Ta at 1.91 to 2.07 Å and 2 Li at 2.04 to 2.28 Å (of which 1 Li is now 3.86 Å away and 1 Ta is now 2.66 Å away), and lies 1.5 Å off the site.", "At a charge of +3 the defect can capture a hole from the valence-band top, which frees 3.29 eV. The atoms then move, by 7.6 amu^½ Å in mass-weighted distance, and give 2.04 eV to phonons, so the emission peaks at 1.25 eV. Of that relaxation, 0.43 eV is the correction for the cell's size, mostly for the ions' polarisation beyond it. The motion and its forces are only those within the cell. Any error in HSE06's gap passes into these energies. So this capture's relaxation probably includes a step from one well to another, which one pair of parabolas doesn't describe, and no phonon energy, Huang–Rhys factor, barrier or width is given. The two charges' structures weren't found in matching places and orientations, and copies that are alike in the crystal can differ in energy in this supercell at its one k-point. So the final state was relaxed again from its copy nearest the initial structure, and ended 0.06 eV lower. The forces lead towards that copy, so the relaxation and distance above are to it. This capture is at the level (+4/+3), 3.29 eV above the valence-band top and 2.14 eV below the conduction-band bottom. That isn't among the levels above, since the state at a charge of +4 misses being stable by 0.40 eV where it comes nearest. In that state, with one unpaired electron and 60% of the atoms' spin on two Ta, it has 3 O at 1.36 to 1.41 Å, where O had 2 Ta at 1.91 to 2.07 Å and 2 Li at 2.04 to 2.28 Å (of which 2 Li are now 2.50 to 2.54 Å away and 2 Ta are now 2.55 to 3.31 Å away), and lies 1.6 Å off the site, and one O atom has moved 2.6 Å towards the defect's site. The hole is taken from its band's edge, though by this method it first traps itself in this crystal, by 0.79 eV, which would lower the zero-phonon line by as much. In our tests of an earlier version of this method in GaN, emission peaks were 0.15 to 0.9 eV too low, or 4 to 26% of its gap.", "At a charge of +2 the electron is loosely trapped. In our tests such ones came out up to 1.1 eV deeper than in HSE06, so that charge's energy and levels aren't settled. Whether a charge more negative than +2 is stable isn't known, since that turns on an energy that this method can't give.", "These numbers aren't settled, and are only for information. With the Fermi level at the valence-band top, the formation energy came out at −3.94 eV at a charge of +2, 0.87 eV at +1, 5.28 eV at 0, 9.61 eV at −1, 14.15 eV at −2 and 18.59 eV at −3. A localised carrier's energy is from an orbital of the distorted cell without it, and moves with its band edge from r²SCAN to HSE06. Counted from the valence-band top, the runs put the level (+3/+2) at 4.48 eV and the level (+2/−3) at 4.51 eV.", "O₂ is taken as no richer than at 1000 K and 1 bar, and all else is at 0 K. With the Fermi level less than 3.16 eV above the valence-band top its energy is below zero, so it would form until it had pushed the Fermi level back.", "In such a compound of Ta, HSE06's gap may be too wide as well as too narrow, and the levels' depths err with it. The edges' error also passes into the formation energies of charged states, and of those with a shallow or localised carrier.", "The chemical potentials rest on energies at 0 K in r²SCAN, by our DFT code, of the elements, the host and any competing phases, each relaxed within its symmetry and searched for lower magnetic states in small cells. Those phases were picked from lists of known and predicted crystals by earlier calculations and learned potentials' estimates, so one may have been missed. Unmeasured cells that seem to be only the host with a little of the guest weren't counted."], "on HSE06": ["Our DFT code then relaxed the perfect cell and ten of the defect's structures in HSE06, on the same lattice. The perfect cell's atoms moved by up to 0.02 Å, which gained 0.08 eV, and the defect's structures were given the same moves beforehand. The valence-band top and the gap of 5.43 eV are HSE06's by our DFT code for the crystal's own cell, whose atoms were relaxed likewise, but on a k-mesh and with its symmetry kept. That narrowed the gap by 0.01 eV.", "At each structure's end our DFT code searched for a lower electronic state, with the net spin free. The atoms were held in that search, so it can miss a state that is lower only once they have moved. For the states that count it found none more than 0.03 eV lower.", "With r²SCAN, VASP also relaxed the states that are stable or nearly so in a larger supercell, of 190 atoms whose images lie 13.7 Å apart, and corrected them likewise. That changed their energies by +0.22 eV at +5, +0.05 eV at +4, +0.06 eV at +3, −0.08 eV at +2, +0.02 eV at +1, −0.10 eV at 0, −0.10 eV at −1, −0.02 eV at −2 and −0.05 eV at −3. HSE06 wasn't run in that cell, and its energies at those charges are given the same changes. A still larger cell might move a level by up to as much again, either way. Any other charge takes the change of the nearest one that was repeated without a trapped carrier. Where its own electron is spread and not trapped, that state takes the change of the one without it.", "As the Fermi level rises through the gap, the defect's charge goes from +5 to +3, then −1, then −3. (+5/+3) lies 3.91 eV above the valence-band top and 1.52 eV below the conduction-band bottom. It takes more than one electron at once (negative U), and there the charge +4 lies 0.37 eV higher. (+3/−1) lies 4.60 eV above the valence-band top and 0.83 eV below the conduction-band bottom. It takes more than one electron at once (negative U), and there the charge +2 lies 0.09 eV higher, +1 lies 0.39 eV higher and 0 lies 0.24 eV higher. (−1/−3) lies 4.62 eV above the valence-band top and 0.81 eV below the conduction-band bottom. It takes more than one electron at once, but there the charge −2 lies 0.06 eV higher, so near that a negative U isn't shown.", "Counting from the valence-band top, the study from r²SCAN's energies, in HSE06's gap of 5.44 eV on r²SCAN's structure, has (+5/+3) at 3.70 eV; (+3/+2) at 4.48 eV; (+2/−3) at 4.51 eV. That study's energy at a charge of +2 isn't plain r²SCAN's, whose self-interaction tends to spread a carrier. The trapped electron's energy is taken from its orbital, as calculated in the same structure without that carrier. Not all of that study's levels are settled.", "At a charge of −3, it has 2 Ta at 2.08 to 2.13 Å and 2 Li at 2.15 to 2.23 Å, where O had 2 Ta at 1.90 to 2.07 Å and 2 Li at 2.05 to 2.28 Å, and lies 0.9 Å off the site. At a charge of −1, it has 1 O at 1.44 Å, 1 Ta at 2.06 Å and 1 Li at 2.19 Å, where O had 2 Ta at 1.90 to 2.07 Å and 2 Li at 2.05 to 2.28 Å (of which 1 Li is now 3.87 Å away and 1 Ta is now 2.68 Å away), and lies 1.5 Å off the site. At a charge of +3, it has 2 O at 1.37 Å, where O had 2 Ta at 1.90 to 2.07 Å and 2 Li at 2.05 to 2.28 Å (of which 2 Li are now 2.53 to 3.94 Å away and 2 Ta are now 2.36 to 2.54 Å away), and lies 1.7 Å off the site, and one Li atom has moved 1.2 Å away from the defect's site. At a charge of +5, it has 3 O at 1.36 to 1.39 Å, where O had 2 Ta at 1.90 to 2.07 Å and 2 Li at 2.05 to 2.28 Å (of which 2 Li are now 2.51 Å away and 2 Ta are now 2.59 to 3.32 Å away), and lies 1.6 Å off the site, and one O atom has moved 2.5 Å towards the defect's site.", "At a charge of +1 it can rearrange, but the best such structure that was found misses being stable by 0.39 eV where it comes nearest: it has 1 O at 1.39 Å, where O had 2 Ta at 1.90 to 2.07 Å and 2 Li at 2.05 to 2.28 Å (of which 2 Li are now 2.50 Å away and 2 Ta are now 2.33 to 2.44 Å away), and lies 0.9 Å off the site, and one Li atom has moved 1.2 Å away from the defect's site.", "The defect's own relaxation in HSE06 gained 0.04 eV at +5, 0.03 eV at +4, 0.03 eV at +3, 0.02 eV at +2, 0.02 eV at +1, 0.03 eV at 0, 0.03 eV at −1, 0.02 eV at −2 and 0.03 eV at −3. With self-interaction taken out, the study in r²SCAN traps an electron 0.95 eV from the conduction-band bottom, at a charge of +2. Methods can differ by half an eV or more on such a carrier, even on one structure.", "The following capture's numbers are only for information, and aren't settled, since one of its two states isn't counted as stable. At a charge of +3 the defect can capture a hole from the valence-band top, which frees 3.54 eV. The atoms then move, by 7.6 amu^½ Å in mass-weighted distance, and give 2.44 eV to phonons, so the emission peaks at 1.10 eV. Of that relaxation, 0.50 eV is the correction for the cell's size, mostly for the ions' polarisation beyond it. The motion and its forces are only those within the cell. Any error in HSE06's gap passes into these energies. So this capture's relaxation probably includes a step from one well to another, which one pair of parabolas doesn't describe, and no phonon energy, Huang–Rhys factor, barrier or width is given. The two charges' structures weren't found in matching places and orientations, and copies that are alike in the crystal can differ in energy in this supercell at its one k-point. So the final state was relaxed again from its copy nearest the initial structure, and ended 0.06 eV lower. The forces lead towards that copy, so the relaxation and distance above are to it. This capture is at the level (+4/+3), 3.54 eV above the valence-band top and 1.89 eV below the conduction-band bottom. That isn't among the levels above, since the state at a charge of +4 misses being stable by 0.37 eV where it comes nearest. In that state, with one unpaired electron and 61% of the atoms' spin on two Ta, it has 3 O at 1.36 to 1.40 Å, where O had 2 Ta at 1.90 to 2.07 Å and 2 Li at 2.05 to 2.28 Å (of which 2 Li are now 2.52 Å away and 2 Ta are now 2.54 to 3.31 Å away), and lies 1.6 Å off the site, and one O atom has moved 2.6 Å towards the defect's site.", "In such a compound of Ta, HSE06's gap may be too wide as well as too narrow, and the levels' depths err with it."], "on DD-RSH-CAM": ["Our DFT code then relaxed the perfect cell and ten of the defect's structures in DD-RSH-CAM, on the same lattice. The perfect cell's atoms moved by up to 0.04 Å, which gained 0.30 eV, and the defect's structures were given the same moves beforehand. The valence-band top and the gap of 6.54 eV are DD-RSH-CAM's by our DFT code for the crystal's own cell, whose atoms were relaxed likewise, but on a k-mesh and with its symmetry kept. That narrowed the gap by 0.01 eV. DD-RSH-CAM's share of exact exchange falls from 100% at short range to 22% at long range, which is the inverse of the crystal's electronic permittivity, and is half way between at 0.3 Å. Where a band edge is made of d levels whose shell isn't full, DD-RSH-CAM's gap can be far too wide: by 1 to 3 eV in the monoxides from MnO to NiO (Liu et al., 2020, J. Phys.: Condens. Matter 32, 015502). In our tests it is 0.7 eV too wide in TiO₂, whose shell is empty, and in LiCoO₂, whose cobalt has no moment, it is 6.5 eV where HSE06 gives 4.2.", "At each structure's end our DFT code searched for a lower electronic state, with the net spin free. The atoms were held in that search, so it can miss a state that is lower only once they have moved. For the states that count it found none more than 0.03 eV lower.", "With r²SCAN, VASP also relaxed the states that are stable or nearly so in a larger supercell, of 190 atoms whose images lie 13.7 Å apart, and corrected them likewise. That changed their energies by +0.22 eV at +5, +0.05 eV at +4, +0.06 eV at +3, −0.08 eV at +2, +0.02 eV at +1, −0.10 eV at 0, −0.10 eV at −1, −0.02 eV at −2 and −0.05 eV at −3. DD-RSH-CAM wasn't run in that cell, and its energies at those charges are given the same changes. A still larger cell might move a level by up to as much again, either way. Any other charge takes the change of the nearest one that was repeated without a trapped carrier. Where its own electron is spread and not trapped, that state takes the change of the one without it.", "As the Fermi level rises through the gap, the defect's charge goes from +5 to +3, then −1, then −3. (+5/+3) lies 4.80 eV above the valence-band top and 1.74 eV below the conduction-band bottom. It takes more than one electron at once (negative U), and there the charge +4 lies 0.27 eV higher. (+3/−1) lies 5.43 eV above the valence-band top and 1.11 eV below the conduction-band bottom. It takes more than one electron at once (negative U), and there the charge +2 lies 0.02 eV higher, +1 lies 0.46 eV higher and 0 lies 0.28 eV higher. (−1/−3) lies 5.47 eV above the valence-band top and 1.07 eV below the conduction-band bottom. It takes more than one electron at once, but there the charge −2 lies 0.03 eV higher, so near that a negative U isn't shown.", "Counting from the valence-band top, the study from r²SCAN's energies, in HSE06's gap of 5.4 eV, has (+5/+3) at 3.70 eV; (+3/+2) at 4.48 eV; (+2/−3) at 4.51 eV. That puts (+5/+3) 1.74 eV, (+3/+2) 0.95 eV and (+2/−3) 0.93 eV below HSE06's conduction-band bottom. That study's energy at a charge of +2 isn't plain r²SCAN's, whose self-interaction tends to spread a carrier. The trapped electron's energy is taken from its orbital, as calculated in the same structure without that carrier. Not all of that study's levels are settled.", "At a charge of −3, it has 2 Ta at 2.07 to 2.11 Å and 2 Li at 2.16 to 2.25 Å, where O had 2 Ta at 1.90 to 2.06 Å and 2 Li at 2.06 to 2.29 Å, and lies 0.8 Å off the site. At a charge of −1, it has 1 O at 1.41 Å, 1 Ta at 2.07 Å and 1 Li at 2.23 Å, where O had 2 Ta at 1.90 to 2.06 Å and 2 Li at 2.06 to 2.29 Å (of which 1 Li is now 3.91 Å away and 1 Ta is now 2.73 Å away), and lies 1.5 Å off the site. At a charge of +3, it has 2 O at 1.36 Å, where O had 2 Ta at 1.90 to 2.06 Å and 2 Li at 2.06 to 2.29 Å (of which 2 Li are now 2.52 to 3.98 Å away and 2 Ta are now 2.37 to 2.56 Å away), and lies 1.7 Å off the site, and one Li atom has moved 1.2 Å away from the defect's site. At a charge of +5, it has 3 O at 1.35 to 1.38 Å and 1 Li at 2.49 Å, where O had 2 Ta at 1.90 to 2.06 Å and 2 Li at 2.06 to 2.29 Å (of which 1 Li is now 2.51 Å away and 2 Ta are now 2.60 to 3.30 Å away), and lies 1.6 Å off the site, and one O atom has moved 2.5 Å towards the defect's site.", "At a charge of +1 it can rearrange, but the best such structure that was found misses being stable by 0.46 eV where it comes nearest: it has 1 O at 1.38 Å, where O had 2 Ta at 1.90 to 2.06 Å and 2 Li at 2.06 to 2.29 Å (of which 2 Li are now 2.51 Å away and 2 Ta are now 2.34 to 2.45 Å away), and lies 0.9 Å off the site, and one Li atom has moved 1.1 Å away from the defect's site.", "The defect's own relaxation in DD-RSH-CAM gained 0.13 eV at +5, 0.10 eV at +4, 0.07 eV at +3, 0.09 eV at +2, 0.08 eV at +1, 0.11 eV at 0, 0.13 eV at −1, 0.10 eV at −2 and 0.10 eV at −3. With self-interaction taken out, the study in r²SCAN traps an electron 0.95 eV from the conduction-band bottom, at a charge of +2. Methods can differ by half an eV or more on such a carrier, even on one structure.", "The following capture's numbers are only for information, and aren't settled, since one of its two states isn't counted as stable. At a charge of +3 the defect can capture a hole from the valence-band top, which frees 4.52 eV. The atoms then move, by 7.4 amu^½ Å in mass-weighted distance, and give 2.72 eV to phonons, so the emission peaks at 1.81 eV. Of that relaxation, 0.54 eV is the correction for the cell's size, mostly for the ions' polarisation beyond it. The motion and its forces are only those within the cell. Any error in DD-RSH-CAM's gap passes into these energies. So this capture's relaxation probably includes a step from one well to another, which one pair of parabolas doesn't describe, and no phonon energy, Huang–Rhys factor, barrier or width is given. The two charges' structures weren't found in matching places and orientations, and copies that are alike in the crystal can differ in energy in this supercell at its one k-point. So the final state was relaxed again from its copy nearest the initial structure, and ended 0.07 eV lower. The forces lead towards that copy, so the relaxation and distance above are to it. This capture is at the level (+4/+3), 4.52 eV above the valence-band top and 2.02 eV below the conduction-band bottom. That isn't among the levels above, since the state at a charge of +4 misses being stable by 0.27 eV where it comes nearest. In that state, with one unpaired electron and 61% of the atoms' spin on two Ta, it has 3 O at 1.35 to 1.38 Å, where O had 2 Ta at 1.90 to 2.06 Å and 2 Li at 2.06 to 2.29 Å (of which 2 Li are now 2.51 Å away and 2 Ta are now 2.55 to 3.31 Å away), and lies 1.6 Å off the site, and one O atom has moved 2.6 Å towards the defect's site."]}, "run_times": ["HSE06 single point, with a search for lower states, in our DFT code, 2 runs (80 atoms): 449 to 491 s each on 8 vCPUs (AMD EPYC).", "HSE06 relaxation, with a search for lower states, in our DFT code, 12 runs (80 atoms): 527 to 2,117 s each on 8 vCPUs (AMD EPYC, Intel Xeon).", "HSE06 band edges of the host in our DFT code (10 atoms): 16 s on 16 vCPUs (AMD EPYC).", "HSE06 relaxation of the host's own cell in our DFT code (10 atoms): 72 s on 8 vCPUs (Intel Xeon).", "HSE06 band edges of the host in our DFT code (10 atoms): 183 s on 8 vCPUs (Intel Xeon).", "DD-RSH-CAM single point, with a search for lower states, in our DFT code, 2 runs (80 atoms): 1,004 to 1,283 s each on 8 vCPUs (Intel Xeon).", "DD-RSH-CAM relaxation, with a search for lower states, in our DFT code, 12 runs (80 atoms): 509 to 4,549 s each on 8 vCPUs (AMD EPYC, Intel Xeon).", "DD-RSH-CAM band edges of the host in our DFT code (10 atoms): 32 s on 16 vCPUs (AMD EPYC).", "DD-RSH-CAM relaxation of the host's own cell in our DFT code (10 atoms): 115 s on 8 vCPUs (AMD EPYC).", "DD-RSH-CAM band edges of the host in our DFT code (10 atoms): 120 s on 8 vCPUs (AMD EPYC).", "HSE06 single point of a reference in our DFT code, 2 runs (2 to 12 atoms): 10 to 20 s each on 8 vCPUs (AMD EPYC).", "r²SCAN single point, with a search for lower states, in our DFT code, 5 runs (80 atoms): 50 to 172 s each on 8 vCPUs (AMD EPYC, Intel Xeon).", "r²SCAN single point of a reference in our DFT code, 2 runs (2 to 12 atoms): 4 to 9 s each on 8 vCPUs (AMD EPYC)."]}